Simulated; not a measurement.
{"series": "Si in place of Al at the grain boundaries of CoAl (CsCl type)", "what_changes": "the boundary", "about": "These values are gathered from the members' own records, and the series may have further members that aren't given here. A pair of members is compared in the methods that have both. The methods disagree on it if two put it in opposite orders, each by more than any stated margin, and it's otherwise too close to tell if one is within that margin. Signs are counted likewise. A percentage is null where the mean size is within the margin. Agreement between methods doesn't show that they're right.", "quantities": [{"quantity": "segregation energy, in eV: the guest's lowest form at the boundary less its lowest in the bulk, so negative where it's bound", "methods_and_checks": ["A guest is kept to its named sort of site, in the bulk too, though it may prefer another. In our tests on 6 cases in conducting compounds, twice the area moved the lowest segregation energy by 0.03 eV on average (3% of the mean size, and at most 0.05 eV), and the change in the work of separation by 0.02 eV on average (2% of the mean size, and at most 0.03 eV). Harder searches on other potentials found a form over 0.05 eV lower, in the bulk or at the boundary, in 1 of 20 random cases, and on the faces in 1 of 20. The wider cells were of NiAl, RuAl and TiN, the searches were in those, ZrN and TaN, and neither had a silicide or an antisite. Too few measurements could be compared to pass or fail our segregation energies in conducting compounds. Against the only one, a loosely measured free energy in NiAl, r²SCAN bound the guest too strongly, by 438% of the measured size."], "members": [{"member": "Σ3 (112)[1-10] symmetric tilt boundary"}, {"member": "Σ5 (310)[001] symmetric tilt boundary"}, {"member": "Σ9 (221)[1-10] symmetric tilt boundary"}]}, {"quantity": "change in the ideal work of separation, in eV for each guest, when the boundary is parted into two free faces, with the guest in its lowest form on or just under either face", "methods_and_checks": ["A guest is kept to its named sort of site, in the bulk too, though it may prefer another. In our tests on 6 cases in conducting compounds, twice the area moved the lowest segregation energy by 0.03 eV on average (3% of the mean size, and at most 0.05 eV), and the change in the work of separation by 0.02 eV on average (2% of the mean size, and at most 0.03 eV). Harder searches on other potentials found a form over 0.05 eV lower, in the bulk or at the boundary, in 1 of 20 random cases, and on the faces in 1 of 20. The wider cells were of NiAl, RuAl and TiN, the searches were in those, ZrN and TaN, and neither had a silicide or an antisite. Too few measurements could be compared to pass or fail our changes to cohesion in conducting compounds. r²SCAN had the right sign for 0 of 2 guests that mechanical tests find to strengthen NiAl's boundaries, or for 2 of 2 with the guest left where the cut finds it. No other compound was checked."], "members": [{"member": "Σ3 (112)[1-10] symmetric tilt boundary"}, {"member": "Σ5 (310)[001] symmetric tilt boundary"}, {"member": "Σ9 (221)[1-10] symmetric tilt boundary"}]}]}